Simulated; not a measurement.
{"formula": "KTlGa2Br8", "space_group": "R-3", "property": "band gap", "method": {"name": "HSE06, without phonons or spin–orbit coupling, but for the values that name the coupling", "program": "dft", "known_error": "In our tests on ten halides of Tl or Pb, HSE06 without spin–orbit coupling missed the measured gap by 0.3 eV on average, either way."}, "notes": ["The change that spin–orbit coupling makes to the gap is from HSE06 made self-consistent with it.", "In our tests on five halides of Tl or Pb, HSE06's gap with the coupling was 0.4 to 1.0 eV narrower than the measured one."], "values": {"band_gap_eV": 4.91, "gap_type": "direct", "valence_top_at": "Γ", "conduction_bottom_at": "Γ", "least_direct_gap_eV": 4.91, "band_gap_with_spin_orbit_eV": 4.74, "gap_type_with_spin_orbit": "indirect, but nearly direct", "least_direct_gap_with_spin_orbit_eV": 4.76}, "structure": {"cell": {"a": 6.963, "c": 28.502}, "sites": [["K", "3a", 0, 0, 0], ["Tl", "3b", 0, 0, 0.5], ["Ga", "6c", 0, 0, 0.2409], ["Br", "6c", 0, 0, 0.1595], ["Br", "18f", 0.0106, 0.3977, 0.065]], "relaxed_in": "r²SCAN+rVV10", "starting_structure": "a calculated one from the Alexandria database"}, "ground_state": {"method": "r²SCAN+rVV10", "program": "dft", "energy_above_hull_meV_per_atom": 17, "band_gap_eV": 4.16, "band_gap_with_spin_orbit_eV": 4.02, "magnetic_order": "none"}, "run_times": {"this_property": ["HSE06 single point with band energies, 2 runs (12 atoms, 16 k-points): 15 s (bands at 1 k-point) and 17 s (bands at 2 k-points) on 16 vCPUs (Intel Xeon).", "HSE06+SOC single point with band energies (12 atoms, 16 k-points, bands at 1 k-point): 42 s on 16 vCPUs (AMD EPYC).", "Together these used 20 vCPU-minutes."]}}